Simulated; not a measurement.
{"formula": "YScSe3", "space_group": "Cmcm", "property": "electric field gradients and quadrupole couplings", "method": {"name": "r²SCAN", "program": "dft", "known_error": "In our tests on 74 crystals, 83 quadrupole couplings of various elements lay typically 10% from the measured ones, and within 25% four times in five, though small ones can be far off."}, "notes": ["The gradients are for atoms at rest. Vzz is the tensor's principal value of largest size. A coupling is the size of eQVzz/h, for the isotope's tabulated quadrupole moment Q (Stone, IAEA, INDC(NDS)-0833, 2021). A site's number counts its element's sites in the structure's order."], "caution": "Some of these results are doubtful; see the notes after them.", "structure": {"cell": {"a": 3.874, "b": 12.67, "c": 9.648}, "sites": [["Y", "4c", 0, 0.2519, 0.25], ["Sc", "4a", 0, 0, 0], ["Se", "4c", 0, 0.9142, 0.25], ["Se", "8f", 0, 0.3576, 0.5627]], "relaxed_in": "r²SCAN", "starting_structure": "a calculated one, made by putting other elements into a structure from the Materials Project or the Crystallography Open Database and relaxing it with the learned potential PET-OMat"}, "values": {"sites": {"Y": {"Vzz_1e21_V_per_m2": 4.25, "asymmetry": 0.97}, "Sc": {"Vzz_1e21_V_per_m2": -1.43, "asymmetry": 0.11, "Vzz_axis": "towards a neighbouring Se", "isotope": "45Sc", "quadrupole_coupling_size_MHz": 7.58, "highest_NQR_line_MHz": 1.62}, "Se1": {"Vzz_1e21_V_per_m2": 4.14, "asymmetry": 0.45}, "Se2": {"Vzz_1e21_V_per_m2": -5.74, "asymmetry": 0.13}}}, "ground_state": {"method": "r²SCAN", "program": "dft", "energy_above_hull_meV_per_atom": 23, "magnetic_order": "none"}, "notes_on_the_results": {"notes": ["Among the atoms of Sc, Vzz lies along 2 different directions.", "Where the asymmetry is near 1, Vzz's sign and axis say little.", "The remaining notes are on the crystal's structure and ground state.", "In r²SCAN, a gap as narrow as this crystal's is often half the real one, or less."]}, "run_times": {"this_property": ["r²SCAN single point with electric field gradients (10 atoms, 160 k-points): 15 s on 4 vCPUs (AMD EPYC)."]}}